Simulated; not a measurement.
{"subject": "Segregation of In to the coincidence interface of Mo(110) with Si-terminated 3C-SiC(111)", "series": ["Guests at the coincidence interface of Mo(110) with Si-terminated 3C-SiC(111), in which the guest changes", "In at the interfaces of Mo (bcc), in which the other material or the faces that meet changes"], "method": "Plane-wave PAW r²SCAN, at a cutoff of 450 eV, with no spin–orbit coupling, zero-point energy or entropy. The periodic cell has 150 sites and one guest for every 0.84 nm² of the interface, 8.2 Å from its images. Its size is fixed, and its second interface, whose atoms are held, is 13.0 Å away across the Mo. The learned potential PET-MAD proposed forms at the interface from 26 starts. r²SCAN relaxed 6 of those forms, mostly the likeliest to be lowest. The perfect crystal, in a cell of 128 sites, was searched likewise. The starts had the guest both on sites and in holes, and an atom that it replaces goes to the perfect crystal. A guest beside a vacancy wasn't tried, and a large one may lie lower there. Nor was it tried on the sites of the SiC or inside that, where it may lie lower. Relaxations ran to 0.015 eV/Å, looser than the program's default, on 5 k-points with a Gaussian smearing of 0.25 eV. Each energy is a single point on 30 k-points, at a smearing of 0.15 eV, with a search for lower electronic states, extrapolated to no smearing. In those the program solves a few k-points and interpolates to the rest, which isn't its default, and the search's trials take a coarser mesh. The other cells' meshes are about as dense. The other methods are such single points on r²SCAN's lowest structures, scaled to their own volume of Mo: PBEsol (390 eV, lengths × 0.9932) and RPBE (390 eV, lengths × 1.008). Neighbours are an element's atoms up to 1.25 times as far as its nearest. A segregation energy is a form's energy less that of the guest's lowest form in the perfect crystal, so a negative one means that the interface binds it. Whether the guest would dissolve or precipitate isn't tested.", "known_errors": "In our tests on 6 cases at interfaces, twice the area moved the lowest segregation energy by 0.04 eV on average (8% of the mean size, and at most 0.11 eV), and the change in the work of separation by 0.07 eV on average (8% of the mean size, and at most 0.18 eV). Harder searches on other potentials found a form over 0.05 eV lower, in the bulk or at the interface, in none of 20 random cases, and on the faces in 4 of 20. None of those tests had a compound wire or SiO2. ", "lab_check": "Too few measurements could be compared to pass or fail our segregation energies at interfaces. Against the only one, a loosely measured enthalpy at Al's interface with Al₂O₃, r²SCAN bound the guest too weakly, by 57% of the measured size.", "clean_interface": {"method": "r²SCAN", "surface_cells_of_wire_and_partner": [6, 5], "angle_between_their_shortest_lattice_vectors_deg": 19.5, "wire_strain_percent": 0, "partner_principal_strains_percent": [2.3, 0.2], "wire_thickness_A": 13.0, "partner_thickness_A": 10.2, "wire_atoms_in_a_full_layer": 12, "wire_atoms_added_at_the_interface": -2, "wires_outer_layers": [{"atoms": 10, "spacing_from_the_partners_first_layer_A": 1.9}], "pairs_across_the_interface": {"Mo-C": {"shortest_A": 2.52, "within_2.76_A": {"pairs_per_nm2": 11.9, "mean_A": 2.53}}, "Mo-Si": {"shortest_A": 2.52, "within_3.18_A": {"pairs_per_nm2": 35.6, "mean_A": 2.62}}}, "work_of_separation_J_m2": 4.15, "parted_face": "The faces keep the interface's own arrangement or number of atoms, so they aren't both perfect.", "work_of_adhesion_against_a_perfect_face_J_m2": 3.71, "work_of_parting_one_layer_within_the_wire_J_m2": 5.89, "found_by": "learned potentials' searches over translations and the number of the wire's atoms, with the lowest forms relaxed in r²SCAN. The orientation and termination were chosen, and the interface was kept sharp."}, "in_the_perfect_crystal": [{"form": "in place of Mo", "r²SCAN": {"site_without_the_guest": {"neighbours": "14 Mo at a mean 2.91 Å", "Voronoi_volume_A3": 15.6}, "guest_to_neighbours_A": {"Mo": [2.8, 2.8, 2.81, 2.81, 2.81, 2.81, 2.81, 2.81, 3.13, 3.13, 3.13, 3.13, 3.13, 3.13]}, "guest_Voronoi_volume_A3": 16.5, "largest_move_of_the_host_A": 0.08, "guest_Bader_charge_e": -0.07, "guest_Hirshfeld_moment_muB": 0.0}, "PBEsol": {"guest_Hirshfeld_moment_muB": 0.0}, "RPBE": {"guest_Hirshfeld_moment_muB": 0.0}}], "at_the_interface": [{"form": "in place of Mo, 3.1 Å from the plane", "such_places_per_nm2": 2.37, "r²SCAN": {"site_without_the_guest": {"neighbours": "13 Mo at a mean 2.90 Å", "Voronoi_volume_A3": 16.0}, "guest_to_neighbours_A": {"Mo": [2.75, 2.78, 2.79, 2.81, 2.84, 2.86, 2.88, 2.9, 2.92, 2.98, 3.13, 3.22, 3.3]}, "guest_Voronoi_volume_A3": 16.9, "largest_move_of_the_host_A": 0.15, "guest_Bader_charge_e": -0.12, "guest_Hirshfeld_moment_muB": 0.0, "segregation_energy_eV": -0.13}, "PBEsol": {"guest_Hirshfeld_moment_muB": 0.0}, "RPBE": {"guest_Hirshfeld_moment_muB": 0.0}}, {"form": "in place of Mo, 3.2 Å from the plane", "such_places_per_nm2": 2.37, "r²SCAN": {"site_without_the_guest": {"neighbours": "7 Mo at a mean 2.69 Å", "Voronoi_volume_A3": 16.3}, "guest_to_neighbours_A": {"Mo": [2.63, 2.74, 2.77, 2.78, 2.81, 2.84, 2.85, 3.03, 3.15, 3.16, 3.24]}, "guest_Voronoi_volume_A3": 17.5, "largest_move_of_the_host_A": 0.17, "guest_Bader_charge_e": -0.13, "guest_Hirshfeld_moment_muB": 0.0, "segregation_energy_eV": -0.06}}, {"form": "in place of Mo, 0.9 Å from the plane (the roomiest site)", "such_places_per_nm2": 2.37, "r²SCAN": {"site_without_the_guest": {"neighbours": "1 C at a mean 2.52 Å, 3 Si at a mean 2.62 Å and 8 Mo at a mean 3.00 Å", "Voronoi_volume_A3": 16.7}, "guest_to_neighbours_A": {"Si": [2.66, 2.83, 2.85], "Mo": [2.66, 2.69, 2.98, 3.04, 3.08, 3.09, 3.1], "C": [2.75]}, "guest_Voronoi_volume_A3": 18.1, "largest_move_of_the_host_A": 0.2, "guest_Bader_charge_e": 0.23, "guest_Hirshfeld_moment_muB": 0.0, "segregation_energy_eV": -0.05}}, {"form": "in place of Mo, 3.2 Å from the plane", "such_places_per_nm2": 2.37, "r²SCAN": {"site_without_the_guest": {"neighbours": "7 Mo at a mean 2.70 Å", "Voronoi_volume_A3": 16.1}, "guest_to_neighbours_A": {"Mo": [2.64, 2.74, 2.78, 2.82, 2.82, 2.84, 2.88, 3.05, 3.13, 3.15, 3.19, 3.28, 3.28]}, "guest_Voronoi_volume_A3": 17.4, "largest_move_of_the_host_A": 0.19, "guest_Bader_charge_e": -0.1, "guest_Hirshfeld_moment_muB": 0.0, "segregation_energy_eV": -0.02}}, {"form": "in place of Mo, 3.2 Å from the plane (the tightest site)", "such_places_per_nm2": 2.37, "r²SCAN": {"site_without_the_guest": {"neighbours": "13 Mo at a mean 2.90 Å", "Voronoi_volume_A3": 15.9}, "guest_to_neighbours_A": {"Mo": [2.72, 2.75, 2.76, 2.77, 2.84, 2.84, 2.87, 2.94, 3.0, 3.11, 3.14, 3.24, 3.26]}, "guest_Voronoi_volume_A3": 17.0, "largest_move_of_the_host_A": 0.12, "guest_Bader_charge_e": -0.1, "guest_Hirshfeld_moment_muB": 0.0, "segregation_energy_eV": 0.01}}, {"form": "in place of Mo, 0.9 Å from the plane", "such_places_per_nm2": 2.37, "r²SCAN": {"site_without_the_guest": {"neighbours": "5 Mo at a mean 2.85 Å, 3 Si at a mean 2.63 Å and 1 C at a mean 2.53 Å", "Voronoi_volume_A3": 16.7}, "guest_to_neighbours_A": {"Mo": [2.57, 2.88, 2.95, 2.97, 3.07], "Si": [2.71, 2.73, 2.91], "C": [2.73]}, "guest_Voronoi_volume_A3": 18.5, "largest_move_of_the_host_A": 0.3, "guest_Bader_charge_e": 0.28, "guest_Hirshfeld_moment_muB": 0.0, "segregation_energy_eV": 0.03}}], "lowest_form": {"segregation_energy_eV": {"r²SCAN": -0.13, "PBEsol": -0.1, "RPBE": -0.11}, "agreement": "The methods agree on the sign. In r²SCAN, PBEsol and RPBE the interface binds the guest. They span 0.03 eV, or 23% of the largest."}, "cohesion": {"method": "The cell is parted between its two materials by 13 Å of vacuum, with a dipole correction, and relaxed. The change in the work of separation is the guest's energy on the faces less that in its lowest form at the interface (Rice and Wang's measure), so a positive one strengthens it and a negative one embrittles it. This is ideal brittle parting, with no plasticity, and it matters only as far as the guest gathers there. r²SCAN relaxed 6 of the potential's forms on the faces. Some places that would also draw an added Mo atom out of the perfect crystal aren't counted for an added guest. The two materials stay joined at the cell's second interface.", "lab_check": "This sort missed its lab check, of the sign of a guest's effect on adhesion. With the guest in the lowest form that counted on either face, r²SCAN (in some cases r²SCAN+rVV10) had the right sign in 12 of 13 cases where it lowers a measured adhesion, and in 6 of 11 where it raises one (3 of 11 before we found values on oxides' faces unsound, and stopped counting them). With the guest kept on the wire's face those were 9 of 13 and 9 of 11. Most of the measurements are loose, and a bare face can be far more reactive than a real one.", "doubts": ["Some of these results are doubtful; see the notes after them."], "with_the_guest_on_the_face_of_the_wire": {"form": "in place of Mo, 0.3 Å beyond the outermost plane of the face of Mo", "r²SCAN": {"site_without_the_guest": {"neighbours": "8 Mo at a mean 2.81 Å"}, "guest_off_that_site_A": 0.44, "guest_to_neighbours_A": {"Mo": [2.87, 2.92, 2.95, 2.96, 2.96, 3.14, 3.18, 3.33]}, "largest_move_of_the_host_A": 0.23, "guest_Bader_charge_e": -0.13, "guest_Hirshfeld_moment_muB": 0.0, "change_in_work_function_eV": 0.06, "segregation_energy_eV": -2.36}, "PBEsol": {"guest_Hirshfeld_moment_muB": 0.0}, "RPBE": {"guest_Hirshfeld_moment_muB": 0.0}, "change_in_work_of_separation_eV_per_guest": {"r²SCAN": -2.24, "PBEsol": -2.27, "RPBE": -2.23}, "at_this_coverage": {"r²SCAN": {"J_m2": -0.43, "percent_of_the_clean_work": -10.3}}, "agreement": "The methods agree on the sign. In r²SCAN, PBEsol and RPBE it lowers the work of separation of the interface. They span 0.04 eV, or 2% of the largest."}, "with_the_guest_on_the_face_of_the_other_material": {"form": "added, 2.0 Å beyond the outermost plane of the face of SiC", "r²SCAN": {"guest_to_neighbours_A": {"Si": [2.67, 2.67, 2.67], "C": [2.67]}, "largest_move_of_the_host_A": 0.08, "guest_Bader_charge_e": 0.32, "guest_Hirshfeld_moment_muB": 0.04, "change_in_work_function_eV": -0.47, "segregation_energy_eV": -2.23}, "PBEsol": {"guest_Hirshfeld_moment_muB": 0.06}, "RPBE": {"guest_Hirshfeld_moment_muB": 0.05}, "change_in_work_of_separation_eV_per_guest": {"r²SCAN": -2.1, "PBEsol": -2.45, "RPBE": -2.49}, "at_this_coverage": {"r²SCAN": {"J_m2": -0.4, "percent_of_the_clean_work": -9.6}}, "agreement": "The methods agree on the sign. In r²SCAN, PBEsol and RPBE it lowers the work of this parting, which isn't the easiest. They span 0.39 eV, or 16% of the largest."}, "notes_on_the_results": {"doubts": ["In r²SCAN, PBEsol and RPBE, on the faces, the cell without the guest is magnetic, and the guest can change its moments."]}}, "structure": {"about": "The lowest form at the interface, relaxed in r²SCAN, in Å, from the guest outwards. The interface is normal to z.", "cell": [[-2.729, 7.718, 0.0], [-10.914, 0.0, 0.0], [0.109, -0.55, 23.147]], "atoms": "In 0.00 0.00 0.00; Mo 0.72 1.37 2.26; Mo -0.81 -1.23 -2.36; Mo -0.74 2.70 -0.01; Mo 2.81 0.13 -0.10; Mo -2.84 0.13 -0.03; Mo 1.12 -2.64 -0.04; Mo 0.53 -1.77 2.20; Mo 1.03 1.41 -2.32; Mo -1.63 -2.42 -0.04; Mo -1.97 -0.39 2.20; Mo -1.68 1.38 -2.25; Mo 1.93 -1.18 -2.29; Mo 1.94 2.67 -0.02; Si -0.29 -0.24 4.11; Mo 3.54 -0.37 2.19; Mo -2.14 2.94 2.20; Mo -3.54 -1.18 -2.30; Mo 0.13 -3.79 -2.29; Mo -3.54 2.67 -0.02; Mo 0.12 0.10 -4.52; Mo 3.84 -2.42 -0.03; Mo -2.26 -3.40 2.16; Mo 3.76 1.39 -2.30; C 0.62 1.30 4.70; Mo 3.33 2.91 2.19; Si 2.45 1.29 4.09; Si -0.32 2.84 4.10; Si 2.42 -1.79 4.08; Mo -4.37 -2.58 -0.04; C 0.61 -1.79 4.73; Mo -2.59 -3.77 -2.30; Mo 3.22 -3.39 2.18; C -2.11 -0.25 4.72; Mo -4.45 1.39 -2.29; Mo -2.61 0.10 -4.50; Si -3.01 1.29 4.08; Mo 1.05 -2.48 -4.52; Mo 2.88 -3.77 -2.29; Si -0.33 -3.32 4.09; Mo -0.79 2.68 -4.52; Mo 2.86 0.09 -4.50; Mo 4.68 -1.19 -2.30; Mo -4.74 1.32 2.19; Si -3.04 -1.79 4.08; Mo -1.70 -2.47 -4.51; Mo -5.44 0.09 -0.02; Mo 1.95 2.68 -4.53; C 3.35 -0.25 4.72; C -2.12 2.84 4.70; C -2.13 -3.34 4.71; Mo -3.50 2.67 -4.51; Mo 3.76 -2.46 -4.49; C 3.34 2.84 4.71; Mo 5.95 -1.74 2.19; Si 5.17 -0.24 4.12; C 3.33 -3.34 4.71; Mo -6.20 2.67 -0.03; Si 0.63 1.30 6.59; Mo -4.41 -2.48 -4.51; Mo -0.76 -1.17 -6.72; C -4.83 1.30 4.70; Si 0.63 -1.80 6.61; Si -2.10 -0.25 6.61; Mo 1.06 1.39 -6.72; Mo -5.34 0.10 -4.52; Mo 1.93 -1.19 -6.73; Mo -1.66 1.41 -6.76; Mo 5.59 -3.76 -2.29; Si 5.13 -3.33 4.08; C 1.55 -0.24 7.20; Si 3.36 -0.25 6.61; C -1.19 1.29 7.20; Si -2.11 2.83 6.60; C -1.18 -1.80 7.21; Si -5.77 2.84 4.09; Mo -3.52 -1.19 -6.73; Si -2.11 -3.34 6.60; Mo 0.12 3.96 -6.77; Mo 3.79 1.41 -6.76; C 6.07 -1.79 4.72; C 1.54 2.84 7.21; Si 3.35 2.83 6.60; C 1.54 -3.35 7.20; Si 3.35 -3.34 6.60; Mo -6.24 2.67 -4.52; Mo -4.40 1.39 -6.72; C -3.91 -0.25 7.20; Mo -2.61 3.98 -6.73; Mo 4.69 -1.17 -6.72; Si -4.83 1.29 6.60; Mo 2.85 3.98 -6.73; Si -4.83 -1.80 6.61; C 4.27 1.29 7.21; C 4.28 -1.80 7.21; C -3.92 2.84 7.21; C -3.91 -3.35 7.20; Mo 0.24 0.13 -8.97; Si 1.55 -0.25 9.10; Mo -2.53 0.12 -8.90; Si -1.18 1.29 9.11; Mo -0.79 2.68 -8.90; Si -1.18 -1.81 9.11; Mo 2.93 0.12 -8.90; Mo 0.95 -2.45 -9.00; Mo -1.76 -2.46 -8.89; Mo -5.34 3.96 -6.77; Mo 1.98 2.69 -8.95; Si 1.55 2.84 9.12; C -0.25 -0.25 9.70; Si 1.55 -3.35 9.10; Si -3.90 -0.25 9.10; Mo 3.70 -2.46 -8.89; Mo -3.48 2.69 -8.95; C 2.45 1.30 9.73; C -0.27 2.82 9.73; C 2.46 -1.80 9.67; Si 4.27 1.29 9.11; Si 4.28 -1.81 9.11; C -3.00 1.30 9.73; C -0.25 -3.35 9.72; C -3.00 -1.80 9.67; Si -3.91 2.83 9.12; Mo -4.51 -2.45 -9.00; Mo -5.22 0.13 -8.97; Si -3.91 -3.35 9.10; C 0.53 1.83 -10.79; C 0.57 -1.24 -10.92; C 5.21 -0.25 9.70; Mo -6.24 2.68 -8.90; C -2.18 0.26 -11.04; C 3.28 0.26 -11.04; C 5.21 -3.35 9.72; C -2.16 3.38 -10.82; C -2.18 -2.78 -11.01; Si -0.39 0.28 -11.56; C -5.73 2.82 9.73; C 3.30 3.38 -10.82; C 3.28 -2.78 -11.01; Si -0.37 -2.78 -11.51; Si 2.37 1.81 -11.50; Si 2.37 -1.25 -11.57; Si -0.36 3.39 -11.51; C -4.93 1.83 -10.79; C -4.88 -1.24 -10.92; Si -3.08 1.81 -11.50; Si -3.09 -1.25 -11.57; Si 5.06 0.28 -11.56; Si 5.08 -2.78 -11.51; Si -5.81 3.39 -11.51"}, "run_times": ["relaxations with the learned potential PET-MAD, which propose the guest's sites, 3 runs (128 to 150 atoms): 96 to 250 s each on 16 vCPUs (AMD EPYC, Intel Xeon).", "r²SCAN relaxation, 12 runs (128 to 150 atoms): 177 to 677 s each on 8 vCPUs (AMD EPYC, Intel Xeon).", "r²SCAN single point, with a search for lower electronic states, in the DFT code, 8 runs (128 to 150 atoms): 340 to 1,332 s each on 16 vCPUs (AMD EPYC, Intel Xeon, Intel Xeon 6975P-C).", "r²SCAN single point, with a search for lower electronic states, in the DFT code, 3 runs (128 to 150 atoms): 39 to 99 s each on one H200.", "PBEsol stresses of the perfect crystal, for its lattice, in the DFT code (1 atoms): 5 s on 16 vCPUs (AMD EPYC).", "PBEsol single point, with a search for lower electronic states, in the DFT code (128 atoms): 296 s on 16 vCPUs (Intel Xeon 6975P-C).", "PBEsol single point, with a search for lower electronic states, in the DFT code, 3 runs (128 to 150 atoms): 18 to 75 s each on one H200.", "RPBE stresses of the perfect crystal, for its lattice, in the DFT code (1 atoms): 4 s on 16 vCPUs (AMD EPYC).", "RPBE single point, with a search for lower electronic states, in the DFT code (128 atoms): 274 s on 16 vCPUs (Intel Xeon 6975P-C).", "RPBE single point, with a search for lower electronic states, in the DFT code, 3 runs (128 to 150 atoms): 19 to 63 s each on one H200.", "PBEsol single point, with a search for lower electronic states, in the DFT code, 4 runs (150 to 151 atoms): 20 to 61 s each on one H100.", "RPBE single point, with a search for lower electronic states, in the DFT code, 4 runs (150 to 151 atoms): 21 to 67 s each on one H100.", "r²SCAN relaxation, 2 runs (150 atoms): 17 to 28 s each on one H200.", "r²SCAN relaxation, 11 runs (150 to 151 atoms): 17 to 37 s each on one H100.", "r²SCAN single point, with a search for lower electronic states, in the DFT code, 8 runs (150 to 151 atoms): 77 to 102 s each on one H100."]}